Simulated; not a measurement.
{"formula": "LiRh2Si2", "space_group": "P4/mbm", "property": "relaxed structure and formation energy", "method": {"name": "r²SCAN", "program": "dft", "known_error": "On alloys and other crystals with few anions or none in our tests, it missed measured formation enthalpies by 0.05 eV per atom and volumes by 1.5% on average. Its competing phases and elements may have used one too. Put on one zero, their energies agreed within 0.13 meV per atom in nine of ten, but about one magnetic run in fifty ended in another state."}, "notes": ["A learned potential took the relaxation's first steps, and DFT finished it. No distortion of lower symmetry was looked for, except any that an order of spins or orbitals brings, so the crystal may be unstable against one.", "The hull is built from a list of measured and predicted phases of these elements, in the same method. Most of those were relaxed by a learned potential and then loosely by DFT, which in a few left the potential's cell as it was.", "In our tests the cohesive energies of 22 transition metals missed by 0.4 eV per atom on average, and a compound carries its elements' errors in proportion.", "The states at the Fermi level are averaged over about 0.1 eV.", "The formation energy is relative to bcc Li, fcc Rh and diamond Si.", "Our list of phases has no other structure of this formula, so none was compared."], "structure": {"cell": {"a": 6.988, "c": 2.737}, "sites": [["Li", "2a", 0, 0, 0], ["Rh", "4h", 0.1496, 0.6496, 0.5], ["Si", "4g", 0.3547, 0.8547, 0]], "relaxed_in": "r²SCAN", "before_relaxation": {"source": "a calculated one from the Materials Project", "space_group": "P4/mbm", "cell": {"a": 6.989, "c": 2.741}, "sites": [["Li", "2a", 0, 0, 0], ["Rh", "4h", 0.1499, 0.6499, 0.5], ["Si", "4g", 0.355, 0.855, 0]]}}, "values": {"formation_energy_eV_per_atom": -0.786, "energy_above_hull_meV_per_atom": 2, "cohesive_energy_eV_per_atom": 5.14, "band_gap_eV": 0.0, "states_at_fermi_level_per_eV_per_atom": 0.21, "unenhanced_sommerfeld_coefficient_mJ_per_K2_per_mol_of_atoms": 0.49, "density_g_per_cm3": 6.68, "volume_Å3_per_atom": 13.37, "magnetic_order": "none", "dimensions_of_bonding": 3, "is_polar": false, "nearest_neighbours_Å": {"Rh–Si": 2.45, "Li–Si": 2.68}, "neighbours": {"Li": "4 Si at 2.68 Å, 2 Li at 2.74 Å and 8 Rh at 2.99 Å", "Rh": "6 Si (2 at 2.45 and 4 at 2.47 Å), 3 Rh (2 at 2.74 and 1 at 2.96 Å) and 4 Li at 2.99 Å", "Si": "6 Rh (2 at 2.45 and 4 at 2.47 Å), 2 Li at 2.68 Å and 3 Si (2 at 2.74 and 1 at 2.87 Å)"}, "lowest_mixture_of_other_formulas": [{"formula": "RhSi", "space_group": "Pnma", "share_of_atoms": 0.533, "formation_energy_eV_per_atom": -0.846, "structure_is_from": "the Materials Project"}, {"formula": "Li3Rh2Si2", "space_group": "I-43m", "share_of_atoms": 0.467, "formation_energy_eV_per_atom": -0.722, "structure_is_from": "our own calculations"}], "energy_above_that_mixture_meV_per_atom": 2}, "notes_on_the_results": {"notes": ["The relaxed crystal is itself among the listed phases, one from the Materials Project, and the Materials Project or the COD lists a sample in its space group.", "No lower state came from starting with parallel spins."]}, "run_times": {"relaxation_and_ground_state": ["r²SCAN single point, 5 runs (10 atoms): from 5 s (252 k-points, light settings) to 12 s (80 k-points, spin-polarised) on 4 vCPUs, summing to 39 s.", "r²SCAN relaxation (10 atoms, 288 k-points, 4 steps): 19 s on 4 vCPUs (AMD EPYC 7R43).", "r²SCAN single point with band energies (10 atoms, 350 k-points, bands at 165 k-points): 10 s on 4 vCPUs (AMD EPYC 9R45).", "Together these used 4.5 vCPU-minutes."]}}